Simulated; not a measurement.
{"formula": "TlSrRhF6", "space_group": "Imma", "property": "refractive index and optical absorption", "method": {"name": "r²SCAN by independent particles, moved to HSE06's gap, without excitons, local fields, phonons or spin–orbit coupling", "program": "dft"}, "notes": ["If this gap lies between the filled and the empty d levels of Rh, excitations within that shell can absorb light far below it.", "The onsets share the error of HSE06's gap. In our tests on 13 compounds of Ru, Rh or Os without moments, to which it gave under 2.3 eV, HSE06's gap was always wider than the measured one, by 0.35 eV on average.", "In our tests on five halides of Tl or Pb, HSE06's gap with the coupling was 0.4 to 1.0 eV narrower than the measured one.", "Coordinates of k are in the reciprocal axes of the conventional cell.", "The remaining notes are on the crystal's structure and ground state.", "In our tests on compounds of Rh, Ir, Pd, Pt or Au with oxygen or a halogen, the gap in r²SCAN was typically 30 to 50% narrower than HSE06's, which may itself be too wide."], "caution": "Some of these results are doubtful; see the notes after them.", "values": {"refractive_index_at_long_wavelengths": 1.67, "electronic_permittivity": 2.8, "refractive_index_at_589_nm": 1.7, "refractive_index_at_589_nm_by_polarisation": {"along a": 1.73, "along b": 1.69, "along c": 1.69}, "birefringence_at_long_wavelengths": 0.019, "birefringence_at_589_nm": 0.041, "abbe_number": 29, "onset_of_direct_absorption_at_1_per_μm_eV": 3.84, "onset_above_band_gap_eV": 0.79, "onset_of_direct_absorption_at_10_per_μm_eV": 3.91, "direct_absorption_at_589_nm_per_μm": 0, "efficiency_of_an_ideal_solar_cell_0.5_μm_thick_by_direct_absorption_percent": 0.8}, "structure": {"cell": {"a": 7.346, "b": 8.062, "c": 10.205}, "sites": [["Tl", "4e", 0, 0.25, 0.5983], ["Sr", "4a", 0, 0, 0], ["Rh", "4c", 0.25, 0.25, 0.25], ["F", "4e", 0, 0.25, 0.1744], ["F", "4e", 0, 0.25, 0.8772], ["F", "16j", 0.2095, 0.077, 0.3834]], "relaxed_in": "r²SCAN", "starting_structure": "a calculated one from the Alexandria database"}, "ground_state": {"method": "r²SCAN", "program": "dft", "energy_above_hull_meV_per_atom": 41, "magnetic_order": "none"}, "notes_on_the_results": {"notes": ["The shift to HSE06's gap, of 1.68 eV, is probably set by d or f levels. It would then be false for the other transitions, and this spectrum far from the real one.", "Every transition is moved up by 1.68 eV, which makes the least direct gap 3.22 eV, as in HSE06. The band gap in HSE06 is 3.05 eV, and without phonons nothing is absorbed between the two.", "The transition across r²SCAN's least direct gap, at the zone-boundary point k = (0, 0, 1), is forbidden or nearly so: its Kane energy 2|p|²/m is under 0.01 eV. No transition at that point up to 3.0 eV higher has a mean Kane energy of 1 eV.", "Direct absorption that is under 1 per μm, but can still matter in a thick piece, begins at the least direct gap of 3.22 eV.", "Some polarisation reaches 1 per μm at 3.83 eV, and at 4.61 eV all of them do, a spread of 0.78 eV. By axis, it is first reached at 3.83 eV along a, 4.37 eV along b and 4.61 eV along c.", "Up to 10 eV, the mean ε₂, smoothed by 0.1 eV, has peaks of 0.97 at 4.0 eV, 0.97 at 6.6 eV and 4.0 at 8.4 eV.", "Sunlight (AM1.5G) offers 1.6 mA/cm² above the band gap of 3.05 eV, of which a film 500 nm thick on a mirror, with no reflection at its front, absorbs 0.3 by direct transitions. With only the radiative loss of a perfect absorber with that gap, a film's efficiency would be 0.8%. That is as uncertain as the absorption near the edge.", "The shift exceeds the gap that it corrects, so the strength of the absorption near the edge is uncertain. If p, d or f levels of Tl form a band edge, spin–orbit coupling mixes them, which can brighten a weak or forbidden transition, though not one that parity forbids, and can shrink the spread between polarisations."], "on_the_method": {"known_error": "In our test on pyrite, in which so large a shift was set by d levels, this method put the edge of absorption over 1 eV too high."}}, "run_times": {"this_property": ["HSE06 single point (18 atoms, 4×4×4 k-mesh): 27 s on 16 vCPUs (Intel Xeon).", "r²SCAN single point with independent-particle optics (18 atoms, 72 k-points, 36-point k-mesh for the optics, 164 bands, k·p interpolation between the k-points): 3.0 min on 4 vCPUs (Intel Xeon).", "r²SCAN single point with independent-particle optics (18 atoms, 72 k-points, 1 k-point for the optics, 48 empty bands): 43 s on 4 vCPUs (Intel Xeon).", "Together these used 22 vCPU-minutes."]}}